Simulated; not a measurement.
{"step": "Al(N(CH3)2)2* + IrCl(CO)3* → Al(N(CH3)2)2Cl* + Ir(CO)3*", "face": "IrAl(110)", "about": "Part of a network of reactions for the thermal atomic layer deposition of IrAl on itself. The slab was cut from the crystal at rev-vdW-DF2's lattice (a = 3.006 Å), and is 6.5 Å thick, with its lowest 50% of atoms held and Al and Ir outermost. In rev-vdW-DF2 it had the lowest surface energy, by only 1 to 3%, of 8 endings of 5 low-index faces that aren't polar, each in its smallest cell, at chemical potentials midway between those of the film's equilibria with its two neighbouring solids. In rev-vdW-DF2's tests of this slab with Cl, CO and an adatom, a finer k-mesh than the energies' moved an energy of adsorption by up to 0.04 eV (2.2%), a wider cell (where the site was the same) by 0.02 eV (1.0%), and more held layers by 0.08 eV (4.1%), where the percentages are of those energies' mean size.", "method": "Plane-wave PAW DFT in our DFT code. rev-vdW-DF2 made the structures and vibrations, from starts that learned potentials proposed, and r²SCAN+rVV10, optB88-vdW and RPBE are single points on those structures. optB88-vdW is close kin to rev-vdW-DF2, so their agreement shows little, and RPBE has no dispersion, so it binds large fragments too weakly. A star marks what is adsorbed. Each fragment is alone in its cell on a clean face, where a film that grows is crowded and rough. Energies are electronic, with no zero-point energy unless they say so. The slab is Al56Ir56, with its lowest 56 atoms held, in a cell of 1.79 nm² by 25 Å, with a dipole correction. Its k-mesh is 2×2 shifted for structures and 2×2 shifted for energies, which are extrapolated from a Gaussian smearing of 0.2 eV. Each energy had a search for lower electronic states. rev-vdW-DF2's also tested for a magnet, and the other methods have spin only where it found one. Wavenumbers are with the slab held still, so by the reduced mass the stretch of a bond to one of its atoms is too low, by up to about half where that atom is much the lighter. Reactants and products are each at their lowest found, and apart, from runs that aren't among those timed here. For a metal complex that any cycle doses, a whole silane, H2, O2, O3 and N2O, that is only among the forms in which it lands from the gas. Atoms count as bonded within 1.22 times the sum of their covalent radii plus 0.1 Å, and hollows of different stacking aren't told apart.", "search": "The learned potential PET-MAD began 18 scans and 40 guesses with the bonds half made, and refined the lowest, which it also tried at 24 other places. Another learned potential climbed from 32 copies of the lowest tops. DFT tried 2 of the lowest paths, and a lower one may exist. Moves between sites and conformers are taken to be faster than the step. One calculator jumped between all these structures, which is the likely cause of any warning on its trajectory's energy.", "known_errors": ["Against 15 barriers of small molecules on Ru, Rh, Ir and NiAl, derived from measurements (three are those of functionals that match molecular beams, one of them RPBE), the mean absolute error was 0.41 eV (46% of the mean size) in rev-vdW-DF2, 0.50 (55%) in r²SCAN+rVV10, 0.35 (39%) in optB88-vdW and 0.16 (18%) in RPBE. On average rev-vdW-DF2 put the 7 from the gas 0.56 eV (77%) too low, the 5 splittings on the surface 0.29 eV (31%) too low and the 3 recombinations 0.28 eV (22%) too high. In rev-vdW-DF2, 29 differences between them of over 0.2 eV (0.87 on average) were 58% off, and 86% had the right sign. So rev-vdW-DF2 missed our pass mark (0.2 eV and 25%, with differences under 50% off and 85% right in sign). RPBE met it. Trends between faces are barely tested. No measured case had a halogen, a precursor or a large ligand, or was on Mo or a silicide.", "In all 26 whole reactions that were checked against tabulated enthalpies (of metal halides, carbonyls and RuO₄), all four methods put the way from the gaseous precursor to the film too far uphill, by a mean 1.6 to 1.9 eV a molecule (47% to 57% of the mean size). Their spread doesn't show this error, and how it's shared among the steps is unknown.", "A random 162 steps were searched again on PET-MAD alone, about three times as hard and from another seed. In rev-vdW-DF2 its top was over 0.1 eV lower (about 14% of a typical barrier) in 24, and that much higher in 11. Only 10 of the lower ones were converged saddles that lead to the products, and those were at most 0.5 eV lower.", "As a test of the program alone, VASP made r²SCAN+rVV10 single points on the same structures for 1099 steps of smaller fragments without spin. Its barriers differed from our DFT code's by a mean 0.004 eV (0.6% of their mean size), and by at most 0.03."], "outcome": "On the lowest proposed path DFT couldn't converge this step's saddle, so the barrier is only an estimate, which may be too high or too low. The top is no stationary point: DFT relaxed it with its reacting coordinates held where PET-MAD's path was highest, and with springs on any other bond within the adsorbate that was about to part. ", "reaction_energy_eV": {"rev-vdW-DF2": -0.82, "r²SCAN+rVV10": -0.75, "optB88-vdW": -0.98, "RPBE": -1.03, "range": "0.28 eV, 31% of their mean size (0.23 eV without RPBE)", "signs": "agree"}, "in_rev-vdW-DF2": {"apart": {"Al(N(CH3)2)2*": "Al to 2 Al and 2 Ir; N to 1 Al (×2)", "IrCl(CO)3*": "Ir to 1 Al and 2 Ir; C to 1 Al and 1 Ir; O to 1 Al; C to 1 Ir; Cl to 1 Al and 1 Ir", "Al(N(CH3)2)2Cl*": "Al to 2 Al and 1 Ir; N to 1 Al (×2)", "Ir(CO)3*": "Ir to 2 Al and 2 Ir; C to 1 Ir (×2)"}, "at_the_top": {"bonds_to_the_slab_Å": {"Al1–Ir(s)": [2.44], "Al1–Al(s)": [2.81, 3.15], "N15–Al(s)": [2.04], "Ir20–Al(s)": [2.58], "Ir20–Ir(s)": [2.81, 2.9], "C23–Ir(s)": [2.04], "C25–Ir(s)": [2.03], "Cl27–Al(s)": [2.38]}, "own_bonds_Å": {"Al1–N6": 1.79, "C2–N6": 1.45, "N6–C7": 1.45, "Al1–N15": 1.95, "C11–N15": 1.48, "N15–C16": 1.49, "Ir20–C21": 1.89, "C21–O22": 1.16, "Ir20–C23": 2.0, "C23–O24": 1.2, "Ir20–C25": 2.02, "C25–O26": 1.19}, "bader_charge_e": -0.83, "bader_charges_e": {"Al1": 2.2, "C2": 0.35, "N6": -1.4, "C7": 0.36, "C11": 0.3, "N15": -1.49, "C16": 0.28, "Ir20": 0.1, "C21": 0.94, "O22": -1.09, "C23": 0.76, "O24": -1.11, "C25": 0.77, "O26": -1.11, "Cl27": -0.72}, "work_function_eV": {"clean": 5.18, "with_it": 5.1}, "d_band_centre_of_the_bonded_atoms_when_clean_eV": -1.7, "largest_move_of_a_slab_atom_Å": 0.37, "structure_Å": "Al1 0.00 0.00 2.22; C2 0.01 0.35 5.03; H3 0.65 1.11 5.52; H4 -0.82 0.12 5.72; H5 0.62 -0.56 4.92; N6 -0.48 0.81 3.74; C7 -1.24 2.03 3.86; H8 -1.55 2.41 2.87; H9 -0.66 2.83 4.35; H10 -2.16 1.87 4.46; C11 0.92 -2.77 3.01; H12 1.89 -2.60 2.52; H13 1.02 -2.54 4.08; H14 0.67 -3.84 2.90; N15 -0.13 -1.94 2.38; C16 -1.42 -2.29 3.03; H17 -2.25 -1.69 2.62; H18 -1.66 -3.36 2.85; H19 -1.37 -2.13 4.11; Ir20 4.03 2.39 2.13; C21 4.49 2.16 3.94; O22 4.78 1.99 5.05; C23 4.66 4.28 1.95; O24 4.85 5.15 2.75; C25 2.07 2.84 1.92; O26 1.28 3.23 2.71; Cl27 2.93 -0.17 2.35; Al(s) 2.28 -0.27 0.06; Al(s) -0.15 -2.10 0.35; Ir(s) -0.17 0.57 -0.15; Al(s) 4.85 1.41 -0.11; Ir(s) 4.80 4.11 -0.08; Ir(s) 2.27 2.44 -0.07"}}, "notes": ["Whatever has over nine atoms other than H is in a wider cell than the rest. Each energy is taken against its own cell's clean slab."], "run_times": ["a search for a fragment's poses with the learned potential PET-MAD (131 atoms): 997 s on 16 vCPUs (AMD EPYC).", "a search for a step's saddles with the learned potential PET-MAD (139 atoms): 2,868 s on 16 vCPUs (AMD EPYC).", "rev-vdW-DF2 search for a saddle and its ends in our DFT code, with the learned potential PET-MAD choosing the steps (139 atoms): 2,043 s on 16 vCPUs (AMD EPYC).", "rev-vdW-DF2 relaxation of a slab in our DFT code (112 atoms): 81 s on 16 vCPUs (AMD EPYC).", "rev-vdW-DF2 single point on a slab in our DFT code, with a search for lower electronic states, 3 runs (112 to 139 atoms): 57 to 543 s each on 16 vCPUs (AMD EPYC).", "r²SCAN+rVV10 single point on a slab in our DFT code, with a search for lower electronic states, 2 runs (112 to 139 atoms): 245 to 318 s each on 16 vCPUs (AMD EPYC, Intel Xeon).", "optB88-vdW single point on a slab in our DFT code, with a search for lower electronic states, 2 runs (112 to 139 atoms): 75 to 79 s each on 16 vCPUs (AMD EPYC).", "RPBE single point on a slab in our DFT code, with a search for lower electronic states, 2 runs (112 to 139 atoms): 50 to 54 s each on 16 vCPUs (AMD EPYC).", "searches for saddles and their ends with a learned potential, and not DFT (139 atoms): 41 s on one shared H100.", "rev-vdW-DF2 force constants of an adsorbate by finite differences in our DFT code, 5 runs (139 atoms): 821 to 1,329 s each on 16 vCPUs (AMD EPYC, Intel Xeon)."]}